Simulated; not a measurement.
{"formula": "Cu3VTe3Se", "space_group": "R3m", "property": "surface energy and band edges", "of": {"face": "(1 1 -2 0)", "termination": "half a plane of Cu2Te2, with CuVTeSe at 2.05 Å beneath it as cut"}, "method": {"name": "r²SCAN on a slab, with HSE06 for the band edges that are marked so", "program": "dft", "known_error": "In our tests on ten faces, ionisation energies were on average 0.4 eV off in HSE06 and 0.8 in r²SCAN, and up to 1.1 and 1.7 too low (MgO), and seven faces' affinities 0.3 and 0.4 eV off on average, and up to 0.9 and 1.2; the surface energy is untested."}, "notes": ["The cut leaves half of one plane on each side, and a face that ends in a whole plane can have very different values.", "The cut breaks 8.3 Cu–Te (2.56 Å) bonds per nm², besides 4.1 Cu–V (2.95 Å) contacts, for the two new faces together.", "The slab is bare and stoichiometric. A learned potential (PET-OMat) chose its cut and starting positions, from which r²SCAN relaxed it, with its middle held. A reconstruction may have been missed.", "The values leave out spin–orbit coupling.", "The remaining notes are on the crystal's structure and ground state.", "r²SCAN puts Cu's and Ag's filled d levels too high, so such a compound's gap is typically 0.6 to 1.1 eV too narrow, and can close."], "structure": {"cell": {"a": 8.174, "c": 10.265}, "sites": [["Cu", "9b", 0.1638, 0.8362, 0], ["V", "3a", 0, 0, 0.1662], ["Te", "9b", 0.1704, 0.8296, 0.2496], ["Se", "3a", 0, 0, 0.9379]], "relaxed_in": "r²SCAN", "starting_structure": "a calculated one from the Materials Project", "slab": {"atoms": 40, "thickness_A": 20.4, "surface_cell": {"a": 5.83, "b": 8.31, "gamma": 88.6}}}, "values": {"surface_energy_J_per_m2": 0.59, "ionisation_energy_eV": 4.41, "electron_affinity_eV": 3.75, "ionisation_energy_hse06_eV": 4.65, "electron_affinity_hse06_eV": 3.55, "gap_at_face_eV": 0.65, "tensile_surface_stress_averaged_over_directions_N_per_m": 0.2, "outer_atoms_move_out_from_slab_middle_A": {"Cu": -0.42, "Te": 0.02}}, "ground_state": {"method": "r²SCAN", "program": "dft", "energy_above_hull_meV_per_atom": 2, "magnetic_order": "none"}, "notes_on_the_results": {"notes": ["Another cut of this face gives 0.56 J/m²."]}, "run_times": {"this_property": ["The learned potential PET-OMat, first guess at the structure, which DFT may not use (8 atoms): 8 s on 4 vCPUs (AMD EPYC).", "The learned potential PET-OMat, screening and relaxations of candidate slabs, 3 runs (at most 128 atoms): from 49 s (1 face) to 3.9 min (12 faces) on 16 vCPUs (AMD EPYC), summing to 5.7 min.", "r²SCAN single point, 16 runs: from 12 s (16 atoms, 96 k-points) to 3.3 min (64 atoms, 16 k-points, cell with vacuum) on 16 vCPUs, summing to 19 min.", "r²SCAN single point, 7 runs: from 28 s (8 atoms, 150 k-points) to 1.8 min (8 atoms, 931 k-points) on 4 vCPUs (Intel Xeon), summing to 6.7 min.", "r²SCAN relaxation in a fixed cell, 9 runs (cell with vacuum): from 36 s (40 atoms, 25 k-points, 4 steps) to 1.9 min (64 atoms, 9 k-points, 5 steps) on 16 vCPUs, summing to 9.6 min.", "r²SCAN single point with band energies, 4 runs (cell with vacuum): from 2.4 min (40 atoms, 49 k-points, bands at 7 k-points) to 4.7 min (40 atoms, 20 k-points, bands at 29 k-points) on 16 vCPUs, summing to 12 min.", "r²SCAN single point with band energies (8 atoms, 108 k-points, bands at 1 k-point): 13 s on 4 vCPUs (Intel Xeon).", "HSE06 single point with band energies (8 atoms, 108 k-points, bands at 5 k-points): 59 s on 16 vCPUs (AMD EPYC).", "HSE06 single point (8 atoms, 108 k-points): 55 s on 16 vCPUs (AMD EPYC).", "HSE06 single point, 4 runs (cell with vacuum): from 78 s (24 atoms, 9 k-points) to 4.7 min (48 atoms, 4 k-points) on 16 vCPUs, summing to 11 min.", "Together these used 16 vCPU-hours.", "These runs were for 5 cuts of its faces together."]}}